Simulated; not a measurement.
{"formula": "Hf2ZrSe6", "space_group": "C2/m", "property": "orbital make-up of the electronic states", "method": {"name": "r²SCAN+rVV10, with Löwdin's projections of the states", "program": "our DFT code", "known_error": "In our tests on 61 crystals, our DFT code and VASP agreed within 0.05 eV on a centre and 1 point on a share nine times in ten, but another choice of orbitals often changes a share by 10 to 60% of itself, and typically moves a centre by 0.1 eV, or by 0.3 for an early metal's d and 0.7 for a metal's p."}, "notes": ["Our DFT code projects the states on free atoms' orbitals, made orthogonal by Löwdin's method, and our own script averages over energy, so counts and shares are approximate.", "A shell's centre is the mean energy of the middle 80% of its filled states, over all its element's atoms, and its marks are the means around their 10% and 90% points. Its count includes its share of the bonds, so a formally empty shell has one too.", "Energies are from the valence-band top, and states are counted down to −17 eV. A shell may have gaps between its marks, so its centre is a mean and needn't be a level. Weight in a distant band can pull a mark far out, and the centre too.", "The shares of the highest filled and the lowest empty state are means over any states that are degenerate with them. Those within 0.3 eV can differ, since a flatter band nearby can outweigh that state.", "The rest of the states lies in shells that aren't named, such as most elements' outer s, or in no orbital, as between the atoms. Most metals' empty p shells aren't projected on, so their neighbours' counts and shares take in part of that weight.", "These states are calculated without spin–orbit coupling, which would split Hf 5d and Se 4p.", "The remaining notes are on the crystal's structure and ground state.", "With spin–orbit coupling a gap in r²SCAN+rVV10 is usually too narrow, so it needn't be nearer the real one than the gap without."], "caution": "The crystal's structure or ground state is in some doubt; see the notes after the results.", "values": {"filled_shells": {"Hf 5d": {"electrons_per_atom": 2.7, "centre_eV": null, "lower_mark_eV": null, "upper_mark_eV": -1.7}, "Zr 4d": {"electrons_per_atom": 2.6, "centre_eV": null, "lower_mark_eV": null, "upper_mark_eV": -1.6}, "Se 4p": {"electrons_per_atom": 4.5, "centre_eV": -2.55, "lower_mark_eV": -4.2, "upper_mark_eV": -1.0}}, "shares_within_0.3_eV_of_the_valence_band_top_percent": {"Se 4p": 94, "Hf 5d": 2, "Zr 4d": 1, "the rest": 2}, "shares_within_0.3_eV_of_the_conduction_band_bottom_percent": {"Hf 5d": 38, "Zr 4d": 38, "Se 4p": 17, "the rest": 6}, "shares_of_the_highest_filled_state_percent": {"Se 4p": 98, "the rest": 2}, "shares_of_the_lowest_empty_state_percent": {"Zr 4d": 41, "Hf 5d": 37, "Se 4p": 16, "the rest": 6}}, "structure": {"cell": {"a": 16.725, "b": 3.766, "c": 7.701, "beta": 105.07}, "sites": [["Hf", "4i", 0.333, 0, 0.6664], ["Zr", "2a", 0, 0, 0], ["Se", "4i", 0.1667, 0, 0.0876], ["Se", "4i", 0.1678, 0, 0.5801], ["Se", "4i", 0.4981, 0, 0.7498]], "relaxed_in": "r²SCAN+rVV10", "starting_structure": "a calculated one from the Alexandria database"}, "ground_state": {"method": "r²SCAN+rVV10", "program": "our DFT code", "energy_above_hull_meV_per_atom": 9, "magnetic_order": "none"}, "notes_on_the_results": {"notes": ["Part of Hf 5d lies far down, among the s bands, which pull its lower mark down to −10.7 eV, and can pull its centre too, which comes out at −3.55 eV, so neither is given as a value.", "Part of Zr 4d lies far down, among the s bands, which pull its lower mark down to −9.2 eV, and can pull its centre too, which comes out at −3.19 eV, so neither is given as a value.", "The remaining notes are on the crystal's structure and ground state.", "At its size, the gap in r²SCAN+rVV10 is typically 20 to 40% too narrow, by our tests, and can be under half the real one."]}, "run_times": {"this_property": ["Our DFT code, r²SCAN+rVV10 single point with density of states (9 atoms, 256 k-points, 1,800-point k-mesh for the density of states): 62 s on 16 vCPUs (AMD EPYC)."]}}